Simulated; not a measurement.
{"formula": "LiClO4·3H2O", "space_group": "P6_3mc", "property": "surface energy and band edges", "of": {"face": "(1 0 -1 1)", "terminations": ["2 O, with O at 0.26 Å beneath it as cut", "2 H, with 2 O at 0.21 Å beneath it as cut"]}, "method": {"name": "r²SCAN+rVV10 on a slab", "program": "dft"}, "notes": ["The slab's two sides differ, so its energy and stress are their means, and any pair of numbers is in the order of the terminations.", "The slab is bare and stoichiometric. A learned potential (PET-OMat) chose its cut.", "The remaining notes are on the crystal's structure and ground state.", "The gap in r²SCAN+rVV10 is typically 20 to 30% too narrow, by our tests."], "caution": "Some of these results are doubtful; see the notes after them.", "structure": {"cell": {"a": 7.566, "c": 5.254}, "sites": [["Li", "2a", 0, 0, 0], ["H", "12d", 0.0653, 0.3345, 0.2561], ["Cl", "2b", "1/3", "2/3", 0.7268], ["O", "2b", "1/3", "2/3", 0.4525], ["O", "6c", 0.1227, 0.8773, 0.2499], ["O", "6c", 0.4375, 0.5625, 0.8218]], "relaxed_in": "r²SCAN+rVV10", "starting_structure": "a measured one from the Crystallography Open Database", "slab": {"atoms": 150, "thickness_A": 20.5, "surface_cell": {"a": 7.57, "b": 9.21, "gamma": 65.8}}}, "values": {"mean_surface_energy_J_per_m2": null, "ionisation_energy_eV": null, "electron_affinity_eV": null}, "ground_state": {"method": "r²SCAN+rVV10", "program": "dft", "energy_above_hull_meV_per_atom": 9, "magnetic_order": "none"}, "notes_on_the_results": {"notes": ["Those differ slightly, which adds to the error of any difference between the runs, and can by itself fail a check.", "As cut, the slab has an electric field inside, from a polar cut or from charge that passes between its sides, and it wasn't relaxed. Another termination of this face needn't have one. Such a field tilts a slab's levels, and makes its energy depend on its thickness. So its figures are unreliable, and none is given as a value.", "The cut breaks 4.7 Li–O (2.08 Å) bonds per nm², besides 6.3 H···O (1.98 Å) hydrogen bonds, for the two new faces together.", "The remaining notes are on the crystal's structure and ground state.", "Its volume ends 7% smaller than in the measured structure from which it began. The calculation leaves out thermal and zero-point expansion."], "on_the_method": {"known_error": "None applies, since it gives no value."}}, "run_times": {"this_property": ["The learned potential PET-OMat, first guess at the structure, which DFT may not use (30 atoms): 11 s on 4 vCPUs (AMD EPYC).", "The learned potential PET-OMat, screening and relaxations of candidate slabs, 6 runs: from 3.1 min (at most 128 atoms, 1 face) to 9.7 min (at most 200 atoms, 5 faces) on 16 vCPUs (AMD EPYC), summing to 35 min.", "r²SCAN+rVV10 relaxation in a fixed cell, 6 runs (cell with vacuum): from 25 s (60 atoms, 12 k-points, 7 steps) to 69 s (90 atoms, 8 k-points, 13 steps) on 16 vCPUs (Intel Xeon), summing to 4.6 min.", "r²SCAN+rVV10 single point, 15 runs: from 14 s (90 atoms, 3 k-points, cell with vacuum) to 4.5 min (150 atoms, 64 k-points, cell with vacuum) on 16 vCPUs, summing to 16 min.", "r²SCAN+rVV10 single point, 7 runs: from 12 s (30 atoms, 45 k-points) to 36 s (60 atoms, 6 k-points, cell with vacuum) on 4 vCPUs (Intel Xeon), summing to 3.3 min.", "r²SCAN+rVV10 single point with band energies, 3 runs (cell with vacuum): from 42 s (90 atoms, 12 k-points, bands at 22 k-points) to 88 s (150 atoms, 8 k-points, bands at 18 k-points) on 16 vCPUs, summing to 3.4 min.", "r²SCAN+rVV10 single point with band energies (30 atoms, 36 k-points, bands at 1 k-point): 14 s on 4 vCPUs (Intel Xeon).", "HSE06 single point, 4 runs: from 11 s (30 atoms, 36 k-points) to 68 s (90 atoms, 3 k-points, cell with vacuum) on 16 vCPUs, summing to 2.6 min.", "r²SCAN+rVV10 single point, 2 runs (150 atoms, cell with vacuum): 5.4 min (9 k-points) and 21 min (64 k-points) on 16 vCPUs (Intel Xeon).", "Together these used 24 vCPU-hours.", "These runs were for 8 cuts of its faces together."]}}